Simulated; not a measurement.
{"formula": "K2Fe(SO4)2·6H2O", "space_group": "P2_1/c", "property": "relaxed structure and formation energy", "method": {"name": "r²SCAN+U (U = 2.5 eV on Fe)", "program": "dft", "known_error": "On oxides and halides with a U in our tests, it missed measured formation enthalpies by 0.03 eV per atom and volumes by 1% on average. Its competing phases and elements may have used any of our builds. Put on one zero, their energies agreed within 0.13 meV per atom in nine of ten, but about one magnetic run in fifty ended in another state."}, "notes": ["The hull is built from a list of measured and predicted phases of these elements, in the same method. Most of those were relaxed by a learned potential and then loosely by DFT, which in a few left the potential's cell as it was.", "The energies of the metals with a U, and of O₂, F₂ and Cl₂, each have a shift that is fitted to measured formation enthalpies.", "The formation energy leaves out zero-point energy, which matters with so much hydrogen.", "A label such as H1 counts that element's sites, in the structure's order.", "The formation energy is relative to bcc K, Fe's fitted energy, H₂ molecules, orthorhombic S₈ and O₂'s fitted energy.", "Our list of phases has no other structure of this formula, so none was compared.", "In our tests on oxides, the gap in r²SCAN with a U missed measured ones by 0.5 eV on average, and was about as often too wide as too narrow.", "r²SCAN+U can choose the wrong magnetic order, or give one to a crystal that really has none."], "caution": "Some of these results are doubtful; see the notes after them.", "values": {"formation_energy_eV_per_atom": -1.446, "energy_above_hull_meV_per_atom": 0, "band_gap_eV": 3.71, "gap_is_direct": true, "least_direct_gap_eV": 3.71, "density_g_per_cm3": 2.2, "volume_Å3_per_atom": 10.58, "magnetic_order": "ferromagnetic", "kind_of_order_is_decided_in_this_method": false, "net_moment_μB_per_formula_unit": 4.0, "dimensions_of_bonding": 3, "is_polar": false, "nearest_neighbours_Å": {"H–O": 0.98, "S–O": 1.48, "Fe–O": 2.05, "K–O": 2.73}, "neighbours": {"K": "8 O at 2.73 to 3.28 Å [2 more O at 3.71 to 3.76 Å]", "Fe": "6 O (2 at 2.05, 2 at 2.18 and 2 at 2.20 Å) [FeO₆ octahedron]", "H1, H4 and H5": "1 O at 0.98 to 0.99 Å, facing 1 O at 1.65 to 1.69 Å (O–H···O 172 to 178°)", "H2, H3 and H6": "1 O at 0.98 Å, facing 1 O at 1.75 to 1.83 Å (O–H···O 168 to 177°)", "S": "4 O (1 at 1.48 and 3 at 1.49 Å)", "O1 and O3": "2 H at 0.98 to 0.99 Å (106 to 107° apart), 1 Fe at 2.18 to 2.20 Å and 1 K at 2.92 to 2.98 Å", "O2 and O6": "1 S at 1.49 Å and 1 K at 2.73 to 2.83 Å", "O4": "1 S at 1.48 Å and 2 K at 2.90 and 3.28 Å", "O5": "2 H at 0.98 and 0.99 Å (107° apart) and 1 Fe at 2.05 Å", "O7": "1 S at 1.49 Å and 2 K at 2.87 and 2.91 Å"}, "shortest_distances_of_other_pairs_Å": {"K–S": 3.44}, "lowest_mixture_of_other_formulas": [{"formula": "K2Fe(SO4)2·4H2O", "space_group": "P2_1/c", "share_of_atoms": 0.806, "formation_energy_eV_per_atom": -1.529, "structure_is_from": "the Materials Project"}, {"formula": "H2O", "space_group": "Cmc2_1", "share_of_atoms": 0.194, "formation_energy_eV_per_atom": -1.094, "structure_is_from": "the Materials Project"}], "energy_above_that_mixture_meV_per_atom": -1}, "measured": ["Measured at 295 K: a = 6.165 Å, b = 12.252 Å, c = 9.065 Å and β = 104.54° (Euler et al., Zeitschrift für Kristallographie - New Crystal Structures, 2009; COD 8103013). The relaxed volume is 1.0% smaller. In the measured cell, the relaxed fractional coordinates put every atom but H within 0.08 Å of its measured place, and every H within 0.29 Å. A measured place of H is often rough, above all where it was found with X-rays, which hardly see H and put it too near the atom that it is bonded to.", "The calculation began from the structure of COD 2208450 (Ballirano and Belardi, Acta Crystallographica E, 2006, doi:10.1107/S1600536806005514).", "Measured: density 2.169 g/cm³ (monoclinic).", "Measured: volume 10.75 Å³/atom (diffraction).", "Measured: volume 10.69 Å³/atom (295 K, diffraction)."], "structure": {"cell": {"a": 6.189, "b": 12.144, "c": 8.994, "beta": 103.89}, "sites": [["K", "4e", 0.3425, 0.1579, 0.6339], ["Fe", "2a", 0, 0, 0], ["H", "4e", -0.0781, 0.1036, 0.726], ["H", "4e", -0.0055, 0.1941, 0.8528], ["H", "4e", 0.099, 0.1245, 0.2578], ["H", "4e", 0.3377, 0.5628, 0.3939], ["H", "4e", 0.3327, 0.6471, 0.5267], ["H", "4e", 0.3262, 0.0894, 0.2234], ["S", "4e", 0.2768, 0.633, 0.0868], ["O", "4e", 0.0282, 0.1191, 0.8246], ["O", "4e", 0.0532, 0.669, 0.1017], ["O", "4e", 0.1761, 0.1162, 0.1755], ["O", "4e", 0.2583, 0.5735, 0.9413], ["O", "4e", 0.2987, 0.5703, 0.4933], ["O", "4e", 0.3801, 0.5586, 0.2157], ["O", "4e", 0.4239, 0.7306, 0.093]], "relaxed_in": "r²SCAN+U (U = 2.5 eV on Fe)", "before_relaxation": {"source": "a measured one from the Crystallography Open Database", "space_group": "P2_1/c", "cell": {"a": 6.169, "b": 12.265, "c": 9.077, "beta": 104.55}, "sites": [["K", "4e", 0.3443, 0.153, 0.6325], ["Fe", "2a", 0, 0, 0], ["H", "4e", 0.001, 0.114, 0.719], ["H", "4e", 0.073, 0.185, 0.868], ["H", "4e", 0.077, 0.109, 0.25], ["H", "4e", 0.262, 0.571, 0.387], ["H", "4e", 0.273, 0.641, 0.532], ["H", "4e", 0.319, 0.096, 0.234], ["S", "4e", 0.2731, 0.6356, 0.0886], ["O", "4e", 0.0302, 0.1144, 0.8283], ["O", "4e", 0.051, 0.669, 0.1084], ["O", "4e", 0.1698, 0.1134, 0.1769], ["O", "4e", 0.248, 0.5746, 0.9467], ["O", "4e", 0.3069, 0.5695, 0.4979], ["O", "4e", 0.379, 0.5612, 0.2168], ["O", "4e", 0.427, 0.73, 0.0889]]}}, "notes_on_the_results": {"notes": ["DFT reaches this structure both by itself and after a learned potential has taken the relaxation's first steps. No distortion of lower symmetry was looked for, except any that an order of spins or orbitals brings, so the crystal may be unstable against one.", "The lowest orders that were compared lie within 1 meV per magnetic atom of each other, so in this method the crystal would order only below about 10 K, if at all, unless other pairs of spins couple more strongly.", "The relaxed crystal is itself among the listed phases, one from the Materials Project, and the Materials Project or the COD lists a sample in its space group.", "The magnetic order is undecided, since the lowest states are too close to rank with confidence.", "Occupations of the d shells' natural orbitals, out of 1 for each spin, with U = 2.5 eV on Fe: Fe, majority 1.00 × 4, 0.99 and minority 0.99, 0.11, 0.07, 0.02 × 2.", "The electrons with a U may settle in several states, and this is the lowest that a search found in this cell.", "The band gap is direct, at Γ. Both edges of the gap belong to the minority spin. The valence bands are as high at the zone-boundary point k = (0, 0.5, 0.5), to within 0.01 eV. Here k is in the reciprocal axes of the conventional cell."]}, "run_times": {"relaxation_and_ground_state": ["The learned potential PET-OMat, first guess at the structure, which DFT may not use (62 atoms): 22 s on 4 vCPUs (Intel Xeon).", "r²SCAN+U single point, 17 runs: from 8 s (62 atoms, 20 k-points, light settings) to 75 s (62 atoms, 63 k-points, spin-polarised) on 16 vCPUs, summing to 9.0 min.", "r²SCAN+U search for the lowest filling of the orbitals, 3 runs (62 atoms, 6 k-points, spin-polarised, light settings): 32 s to 2.4 min each on 16 vCPUs (AMD EPYC), summing to 4.5 min.", "r²SCAN+U relaxation, 2 runs (62 atoms, spin-polarised, 7 steps): 56 s (12 k-points) and 60 s (20 k-points) on 16 vCPUs (AMD EPYC).", "r²SCAN+U single point with band energies, 2 runs (62 atoms, 63 k-points, spin-polarised): 60 s (bands at 28 k-points) and 94 s (bands at 70 k-points) on 16 vCPUs (AMD EPYC).", "Together these used 4.8 vCPU-hours."]}}